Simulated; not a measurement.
{"formula": "Fe2Co3", "space_group": "C2/m", "property": "relaxed structure and formation energy", "method": {"name": "r²SCAN", "program": "dft", "known_error": "On magnetic metals in our tests, it missed measured formation enthalpies by 0.08 eV per atom and volumes by 2% on average. Its competing phases and elements may have used any of our builds. Put on one zero, their energies agreed within 0.13 meV per atom in nine of ten, but about one magnetic run in fifty ended in another state."}, "notes": ["A learned potential took the relaxation's first steps, and DFT finished it. No distortion of lower symmetry was looked for, except any that an order of spins or orbitals brings, so the crystal may be unstable against one.", "The hull is built from a list of measured and predicted phases of these elements, in the same method. Most of those were relaxed by a learned potential and then loosely by DFT, which in a few left the potential's cell as it was.", "In our tests the cohesive energies of 22 transition metals missed by 0.4 eV per atom on average, and a compound carries its elements' errors in proportion.", "The states at the Fermi level are averaged over about 0.1 eV.", "A label such as Co1 counts that element's sites, in the structure's order.", "The formation energy is relative to ferromagnetic bcc Fe and ferromagnetic fcc Co (lower in r²SCAN than its usual form).", "r²SCAN puts the magnetic metals Cr, Fe and Co too low in energy beside many of their compounds, so one that has been made can seem unstable, most of all where that element is among its competing phases. In our tests, the formation energies of CoSb, Co₂P, Zr₂Co, HfCo₂, FeGe, FeSi and Cr₃Si lay about 0.1 to 0.2 eV per atom above measured ones, but those of Pt's alloys with Cr or Fe (CrPt₃, FePt, FePt₃ and Fe₃Pt) lay about as far below.", "r²SCAN can give a metal moments that are too large, or that the real one lacks, and can choose the wrong order."], "structure": {"cell": {"a": 11.669, "b": 3.987, "c": 2.453, "beta": 98.22}, "sites": [["Fe", "4i", 0.398, 0, 0.6015], ["Co", "2a", 0, 0, 0], ["Co", "4i", 0.199, 0, 0.7912]], "relaxed_in": "r²SCAN", "before_relaxation": {"source": "a calculated one from the Alexandria database", "space_group": "C2/m", "cell": {"a": 11.696, "b": 3.977, "c": 2.467, "beta": 98.19}, "sites": [["Fe", "4i", 0.3991, 0, 0.604], ["Co", "2a", 0, 0, 0], ["Co", "4i", 0.1997, 0, 0.7735]]}}, "values": {"formation_energy_eV_per_atom": -0.11, "energy_above_hull_meV_per_atom": 66, "cohesive_energy_eV_per_atom": 4.81, "band_gap_eV": 0.0, "states_at_fermi_level_per_eV_per_atom": 0.58, "unenhanced_sommerfeld_coefficient_mJ_per_K2_per_mol_of_atoms": 1.38, "density_g_per_cm3": 8.48, "volume_Å3_per_atom": 11.29, "magnetic_order": "ferromagnetic", "kind_of_order_is_decided_in_this_method": true, "net_moment_μB_per_formula_unit": 11.29, "dimensions_of_bonding": 3, "is_polar": false, "nearest_neighbours_Å": {"Fe–Co": 2.42, "Co–Co": 2.45}, "neighbours": {"Fe": "10 Co (5 at 2.42 to 2.45 and 5 at 2.82 to 2.84 Å) and 4 Fe (2 at 2.45, 1 at 2.50 and 1 at 2.86 Å)", "Co1": "6 Co (4 at 2.45 and 2 at 2.81 Å) and 8 Fe (4 at 2.45 and 4 at 2.84 Å)", "Co2": "6 Fe (3 at 2.42 to 2.43 and 3 at 2.82 to 2.83 Å) and 8 Co (3 at 2.45, 2 at 2.47 and 3 at 2.81 Å)"}, "lowest_mixture_of_other_formulas": [{"formula": "Fe3Co4", "space_group": "I4/mmm", "share_of_atoms": 0.933, "formation_energy_eV_per_atom": -0.189, "structure_is_from": "Alexandria"}, {"formula": "Co", "share_of_atoms": 0.067}], "energy_above_that_mixture_meV_per_atom": 66}, "notes_on_the_results": {"notes": ["Another structure of this formula, one from Alexandria in space group I4/mmm, lies 66 meV per atom below the crystal. That structure has a formation energy of −0.176 eV per atom and 11.3 Å³ per atom, and is listed with 5 atoms in its primitive cell. On its own mesh of k-points, that structure's gap is zero in r²SCAN."]}, "run_times": {"relaxation_and_ground_state": ["The learned potential PET-OMat, first guess at the structure, which DFT may not use (5 atoms): 9 s on 4 vCPUs (Intel Xeon).", "r²SCAN single point, 9 runs (5 atoms): from 8 s (160 k-points, spin-polarised) to 24 s (972 k-points, spin-polarised, light settings) on 4 vCPUs, summing to 2.7 min.", "r²SCAN single point, 22 runs (spin-polarised): from 7 s (10 atoms, 400 k-points, light settings) to 25 s (10 atoms, 486 k-points, light settings) on 16 vCPUs (AMD EPYC), summing to 4.7 min.", "r²SCAN relaxation, 5 runs (spin-polarised): from 12 s (5 atoms, 768 k-points, 6 steps) to 40 s (20 atoms, 192 k-points, 7 steps) on 16 vCPUs (AMD EPYC), summing to 2.1 min.", "r²SCAN single point with band energies, 2 runs (5 atoms, 1,600 k-points, bands at 507 k-points, spin-polarised): 17 to 20 s each on 16 vCPUs (AMD EPYC).", "Together these used 2.2 vCPU-hours."]}}